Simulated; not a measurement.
{"formula": "CsReF8", "space_group": "P4/nmm", "property": "refractive index and optical absorption", "method": {"name": "r²SCAN by independent particles, moved to HSE06's gap, without excitons, local fields, phonons or spin–orbit coupling", "program": "dft", "known_error": "In our tests on 54 crystals with direct gaps over 1.2 eV, it missed the refractive index measured below the gap by 3% on average, while Abbe numbers were about a quarter too high, and absorption near the edge was often only half the measured."}, "notes": ["If p, d or f levels of Re form a band edge, spin–orbit coupling mixes them, which can brighten a weak or forbidden transition, though not one that parity forbids, and can shrink the spread between polarisations.", "The onsets share the error of HSE06's gap. We have no test on such crystals, and in our tests on other compounds of early transition metals HSE06 was usually wider than the measured gap, mostly an edge of absorption, by 0.4 to 1.0 eV.", "The remaining notes are on the crystal's structure and ground state.", "The gap of a halide in r²SCAN is typically 25 to 35% too narrow, by our tests."], "values": {"refractive_index_at_long_wavelengths": 1.66, "electronic_permittivity": 2.74, "refractive_index_at_589_nm": 1.68, "refractive_index_at_589_nm_by_polarisation": {"across c": 1.7, "along c": 1.66}, "birefringence_at_long_wavelengths": 0.038, "birefringence_at_589_nm": 0.037, "abbe_number": 32, "onset_of_direct_absorption_at_1_per_μm_eV": 4.13, "onset_above_band_gap_eV": 0.43, "onset_of_direct_absorption_at_10_per_μm_eV": 4.8, "direct_absorption_at_589_nm_per_μm": 0, "efficiency_of_an_ideal_solar_cell_0.5_μm_thick_by_direct_absorption_percent": 0.0}, "structure": {"origin_choice": 2, "cell": {"a": 7.871, "c": 5.106}, "sites": [["Cs", "2a", 0.75, 0.25, 0], ["Re", "2c", 0.25, 0.25, 0.3856], ["F", "8i", 0.25, 0.0467, 0.583], ["F", "8j", 0.1068, 0.1068, 0.1816]], "relaxed_in": "r²SCAN", "starting_structure": "a calculated one from the Materials Project"}, "ground_state": {"method": "r²SCAN", "program": "dft", "energy_above_hull_meV_per_atom": 0, "magnetic_order": "none"}, "notes_on_the_results": {"notes": ["Every transition is moved up by 1.44 eV, which makes the least direct gap 3.71 eV, as in HSE06. That is also its band gap, to within 0.02 eV.", "The transition across r²SCAN's least direct gap, at Γ, is forbidden or nearly so: its Kane energy 2|p|²/m is under 0.01 eV. The first transition at that point whose mean Kane energy is 1 eV or more lies 2.29 eV higher.", "Direct absorption that is under 1 per μm, but can still matter in a thick piece, begins at the least direct gap of 3.71 eV.", "Some polarisation reaches 1 per μm at 4.12 eV, and at 4.67 eV all of them do, a spread of 0.56 eV. By axis, it is first reached at 4.12 eV across c and 4.67 eV along c. In between, the strongest absorption falls back to 0.49 per μm, at 4.40 eV.", "Up to 11 eV, the mean ε₂, smoothed, has 7 peaks, of which the lowest in energy and the most prominent are 1.3 at 4.9 eV, 5.2 at 5.9 eV, 5.2 at 8.6 eV and 5.5 at 10.6 eV."]}, "run_times": {"this_property": ["HSE06 single point with band energies (20 atoms, 45 k-points, bands at 6 k-points): 32 s on 16 vCPUs (AMD EPYC).", "r²SCAN single point with independent-particle optics, 2 runs (20 atoms, 48 k-points): 18 s (1 k-point for the optics, 40 empty bands) and 12 min (76 empty bands) on 4 vCPUs.", "Together these used 58 vCPU-minutes."]}}